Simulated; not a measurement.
{"formula": "EuBiW2O9", "space_group": "Pnma", "property": "a calculation that gave no result", "of": "the paramagnet's gap, local moments and mass enhancement, from its d electrons' repulsion", "method": {"name": "DFT+DMFT, starting from the crystal as relaxed in r²SCAN", "program": "Quantum ESPRESSO 7.5", "settings": {"double_counting": "following", "kelvin": 600, "anion_u": true}, "in_general": "Dynamical mean-field theory solves open d shells' density–density repulsion by quantum Monte Carlo, without magnetic order, spin–orbit coupling or correlations between atoms. It starts from DFT, with a fixed U lowering anions' p levels. U is from linear response (±0.5 eV), and J 70% of the atom's. Gaps are mostly within 1 eV of measurement (Fe₂O₃'s is nearly doubled), γ within about threefold. Some Mott insulators stay metallic. Its bands are r²SCAN's, or PBEsol's if that loop fails, lets a d count run away or loses a high spin. In our tests its gaps on r²SCAN's and PBEsol's bands differed by up to about 0.8 eV, either way. On r²SCAN's its γ was lower in 9 of 10 metals, typically by 15%, and so further below measurement in 8. On r²SCAN's bands over a third of the high-spin oxides of Mn, Fe and Co didn't settle, and so got no values. On PBEsol's, the fluoride MnF₂'s gap is 2 to 4 eV too narrow. Quantum ESPRESSO gives the bands and U. TRIQS gives the orbitals and lattice sums, and w2dynamics the Monte Carlo, which TRIQS repeats. Our own scripts run the loop, fit the self-energy, and derive gaps, masses and γ."}, "notes": ["Its times may leave out other runs that it had begun."], "structure": {"cell": {"a": 32.385, "b": 5.664, "c": 3.994}, "sites": [["Eu", "4c", 0.1671, 0.25, 0.2326], ["Bi", "4c", 0.0274, 0.25, 0.8008], ["W", "4c", 0.2942, 0.25, 0.2965], ["W", "4c", 0.4217, 0.25, 0.7946], ["O", "4c", 0.2404, 0.25, 0.2243], ["O", "4c", 0.298, 0.25, 0.7424], ["O", "4c", 0.4275, 0.25, 0.2406], ["O", "8d", 0.0284, 0.5225, 0.234], ["O", "8d", 0.1117, 0.5036, 0.2334], ["O", "8d", 0.1784, 0.0243, 0.729]], "relaxed_in": "r²SCAN", "starting_structure": "a measured one from the Crystallography Open Database"}, "notes_on_the_results": {"notes": ["In PBEsol without spin, the d shells of W1 and W2 have under 0.25 states in the nearest 1.5 eV of the filled bands or of the empty ones. That is this method's cut-off, so it finds no open shell to correlate. Eu is taken as trivalent, as its moment in the ground state suggests, and Sm's pseudopotential, which has no 4f levels, stands in for it."]}, "run_times": {"this_calculation": ["Quantum ESPRESSO, PBEsol ground state with its orbital projections (52 atoms): 3.0 min on 16 vCPUs (AMD EPYC)."]}}